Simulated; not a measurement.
{"formula": "Ca2AsPO7", "space_group": "Cm", "property": "dielectric response", "method": {"name": "r²SCAN perturbation theory, at 0 K", "program": "dft", "known_error": "In our tests against measurements, in r²SCAN, electronic permittivities of main-group and closed-shell compounds were typically 4% too high (65 crystals), and static ones under 20 were 4% off (85, mostly measured at room temperature)."}, "notes": ["The indices and the reflectance, at normal incidence, hold well below the gap and above the vibrations, and the polarisability is by Clausius and Mossotti's relation. A single permittivity is a mean over directions, and the single index and the reflectance follow from the mean electronic permittivity. The principal indices are listed lowest first, and the birefringence is their spread.", "Tensors have x along a and y in the plane of a and b, and a Born tensor is that of the atom at its site's listed position, with a row for each direction of the field. An element's sites are numbered in the structure's order.", "The listed frequencies are harmonic, at Γ and transverse, with each degenerate set given once. Stability away from Γ wasn't calculated.", "The static permittivity is for a cell that keeps its shape, so it leaves out any part from a piezoelectric strain.", "The remaining notes are on the crystal's structure and ground state.", "The gap in r²SCAN is typically 20 to 30% too narrow, by our tests."], "values": {"static_permittivity": 7.75, "electronic_permittivity": 2.77, "ionic_permittivity": 4.99, "refractive_index": 1.66, "principal_refractive_indices": [1.648, 1.656, 1.685], "birefringence": 0.036, "reflectance_below_the_gap": 0.062, "electronic_polarisability_Å3_per_formula_unit": 13.3, "static_permittivity_tensor": [[8.3, 0, -0.86], [0, 7.64, 0], [-0.86, 0, 7.32]], "electronic_permittivity_tensor": [[2.83, 0, 0.02], [0, 2.74, 0], [0.02, 0, 2.72]], "born_charges_e": [{"site": "Ca", "mean": 2.48, "tensor": [[2.46, -0.05, 0.09], [-0.17, 2.55, -0.03], [0.11, -0.1, 2.41]]}, {"site": "As", "mean": 3.7, "tensor": [[4.26, 0, -0.03], [0, 3.32, 0], [-0.19, 0, 3.52]]}, {"site": "P", "mean": 3.77, "tensor": [[4.21, 0, -0.37], [0, 3.45, 0], [-0.08, 0, 3.66]]}, {"site": "O1", "mean": -1.72, "tensor": [[-1.53, 0, -0.57], [0, -1.45, 0], [-0.48, 0, -2.18]]}, {"site": "O2", "mean": -2.01, "tensor": [[-3.89, 0, 0.92], [0, -0.94, 0], [0.77, 0, -1.21]]}, {"site": "O3", "mean": -1.8, "tensor": [[-1.85, 0, -0.73], [0, -1.38, 0], [-0.57, 0, -2.16]]}, {"site": "O4", "mean": -1.74, "tensor": [[-1.51, 0.11, 0.17], [-0.01, -2.09, -0.67], [0.07, -0.7, -1.64]]}, {"site": "O5", "mean": -1.7, "tensor": [[-1.56, 0.06, 0.13], [-0.03, -1.96, -0.59], [0.09, -0.59, -1.59]]}], "infrared_active_frequencies_cm-1": [74, 110, 127, 159, 166, 179, 210, 215, 242, 270, 271, 304, 326, 328, 345, 358, 395, 413, 431, 443, 520, 541, 623, 840, 871, 884, 967, 1004, 1068, 1072], "permittivity_that_each_adds": [0.59, 0.18, 0.0, 0.0, 0.03, 0.14, 1.06, 0.0, 0.55, 0.4, 0.09, 0.34, 0.09, 0.07, 0.12, 0.04, 0.21, 0.11, 0.28, 0.01, 0.02, 0.03, 0.04, 0.11, 0.1, 0.1, 0.09, 0.02, 0.08, 0.09], "other_optical_frequencies_cm-1": [], "highest_polar_longitudinal_frequency_cm-1": 1139}, "structure": {"cell": {"a": 6.946, "b": 9.217, "c": 4.781, "beta": 100.84}, "sites": [["Ca", "4b", 0, 0.1928, 0], ["As", "2a", 0.2847, 0, 0.5874], ["P", "2a", 0.7253, 0, 0.4142], ["O", "2a", 0.148, 0, 0.2635], ["O", "2a", 0.5294, 0, 0.5433], ["O", "2a", 0.8857, 0, 0.6808], ["O", "4b", 0.2276, 0.363, 0.2344], ["O", "4b", 0.2668, 0.1523, 0.7683]], "relaxed_in": "r²SCAN", "starting_structure": "a calculated one from the Open Quantum Materials Database"}, "ground_state": {"method": "r²SCAN", "program": "dft", "energy_above_hull_meV_per_atom": 25, "magnetic_order": "none"}, "notes_on_the_results": {"notes": ["Of the 4.99 that the ions add to the mean permittivity, 1.06 comes from the vibration at 210 cm⁻¹ (kinetic energy 68% Ca and 23% O), 0.59 from that at 74 cm⁻¹ (90% O) and 0.55 from that at 242 cm⁻¹ (52% Ca, 30% O and 12% As). The polar vibrations' mean frequency, weighted by what each adds and taken over inverse squares, is 167 cm⁻¹.", "The lowest optical vibration's kinetic energy is 90% O, and the highest one's 57% O and 42% P."]}, "run_times": {"this_property": ["r²SCAN DFPT Γ-point phonons, permittivity and Born charges with their ground state (11 atoms, 75 k-points, further k-points of its own for the field's response): 23 s on 16 vCPUs (AMD EPYC)."]}}